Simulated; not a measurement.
{"formula": "HfV2MoO6", "space_group": "R3", "property": "relaxed structure and formation energy", "method": {"name": "r²SCAN+U (U = 1 eV on V and 2.7 eV on Mo)", "program": "our DFT code", "known_error": "On oxides and halides with a U in our tests, it missed measured formation enthalpies by 0.03 eV per atom and volumes by 1% on average. Its competing phases and elements may have used any of our builds. Put on one zero, their energies agreed within 0.13 meV per atom in nine of ten, but about one magnetic run in fifty ended in another state."}, "notes": ["A learned potential took the relaxation's first steps, and DFT finished it. No distortion of lower symmetry was looked for, except any that an order of spins or orbitals brings, so the crystal may be unstable against one.", "The values with spin–orbit coupling rest on a further run, with no atom moved and the spins started along c. All the others leave it out.", "The hull is built from a list of measured and predicted phases of these elements, in the same method. Most of those were relaxed by a learned potential and then loosely by DFT, which in a few left the potential's cell as it was.", "The energies of the metals with a U, and of O₂, F₂ and Cl₂, each have a shift that is fitted to measured formation enthalpies.", "A label such as V1 counts that element's sites, in the structure's order.", "The formation energy is relative to hcp Hf, V's fitted energy, Mo's fitted energy and O₂'s fitted energy.", "Our list of phases has no other structure of this formula, so none was compared.", "In r²SCAN+U, our DFT code puts Mo₂O₃, of which our lists have no measured sample, 0.2 eV per Mo below a mixture of Mo and MoO₂, with the metal at its fitted energy. VASP, whose U acts on other orbitals, puts it 0.1 eV above. So the energy of a reaction in which trivalent Mo changes its valence is unsure by a few tenths of an eV per Mo, which can bear on the energy above the hull. The U also works against Mo–Mo bonds, and removes the pairs of MoO₂'s measured structure.", "Its gap is called direct or indirect in the zone of the magnetic cell, which is twice as large as the crystal's primitive cell and folds its bands.", "The gap in r²SCAN+U may be too narrow, but a U on Mo or W can also open a gap in a crystal that is really a metal.", "r²SCAN+U can choose the wrong magnetic order, or give one to a crystal that really has none."], "caution": "Some of these results are doubtful; see the notes after them.", "values": {"formation_energy_eV_per_atom": -2.684, "energy_above_hull_meV_per_atom": 65, "band_gap_eV": 0.94, "gap_is_direct": false, "least_direct_gap_eV": 0.98, "density_g_per_cm3": 6.88, "volume_Å3_per_atom": 11.4, "magnetic_order": "antiferromagnetic", "kind_of_order_is_decided_in_this_method": true, "net_moment_μB_per_formula_unit": 0.0, "formation_energy_with_spin_orbit_eV_per_atom": -2.683, "band_gap_with_spin_orbit_eV": 0.92, "dimensions_of_bonding": 3, "is_polar": true, "nearest_neighbours_Å": {"V–O": 1.98, "Hf–O": 2.03, "Mo–O": 2.13}, "neighbours": {"Hf": "6 O (3 at 2.03 and 3 at 2.16 Å) [HfO₆ octahedron, angles 81 to 102°]", "V1": "6 O (3 at 2.12 and 3 at 2.16 Å) [VO₆ octahedron, angles 80 to 97°]", "V2": "6 O (3 at 1.98 and 3 at 2.11 Å) [VO₆ octahedron, angles 80 to 100°]", "Mo": "6 O (3 at 2.13 and 3 at 2.15 Å) [MoO₆ octahedron, angles 79 to 98°]", "O1": "1 Hf at 2.03 Å, 2 V at 2.11 and 2.12 Å and 1 Mo at 2.15 Å", "O2": "2 V at 1.98 and 2.16 Å, 1 Mo at 2.13 Å and 1 Hf at 2.16 Å"}, "shortest_distances_of_other_pairs_Å": {"V–Mo": 2.86, "Hf–V": 2.87, "Hf–Mo": 3.83, "V–V": 3.83}, "lowest_mixture_of_other_formulas": [{"formula": "V2O3", "space_group": "C2/c", "share_of_atoms": 0.5, "formation_energy_eV_per_atom": -2.517, "structure_is_from": "the Materials Project"}, {"formula": "HfO2", "space_group": "P2_1/c", "share_of_atoms": 0.3, "formation_energy_eV_per_atom": -3.9, "structure_is_from": "the Materials Project"}, {"formula": "Mo2O3", "space_group": "R-3c", "share_of_atoms": 0.167, "formation_energy_eV_per_atom": -1.926, "structure_is_by_analogy": true}, {"formula": "Mo", "share_of_atoms": 0.033}], "energy_above_that_mixture_meV_per_atom": 65}, "structure": {"cell": {"a": 5.218, "c": 14.505}, "sites": [["Hf", "3a", 0, 0, 0], ["V", "3a", 0, 0, 0.198], ["V", "3a", 0, 0, 0.7017], ["Mo", "3a", 0, 0, 0.5042], ["O", "9b", 0.0013, 0.3029, 0.6045], ["O", "9b", 0.0321, 0.6807, 0.7655]], "relaxed_in": "r²SCAN+U (U = 1 eV on V and 2.7 eV on Mo)", "before_relaxation": {"source": "a calculated one from the Alexandria database", "space_group": "P1", "cell": {"a": 5.297, "b": 5.323, "c": 5.722, "alpha": 62.97, "beta": 62.54, "gamma": 60.61}, "sites": [["Hf", "1a", 0, 0, 0], ["V", "1a", 0.2974, 0.3033, 0.1028], ["V", "1a", 0.7924, 0.7976, 0.6016], ["Mo", "1a", 0.4993, 0.5032, 0.5082], ["O", "1a", 0.0959, 0.707, 0.8081], ["O", "1a", 0.2037, 0.5963, 0.2928], ["O", "1a", 0.3877, 0.1032, 0.8087], ["O", "1a", 0.5937, 0.9149, 0.2889], ["O", "1a", 0.6996, 0.3881, 0.8188], ["O", "1a", 0.9136, 0.2038, 0.2961]]}}, "notes_on_the_results": {"notes": ["The crystal's relaxation began in space group P1 with 10 atoms in the primitive cell, and ended within 0.03 Å of the higher symmetry of space group R3.", "Through its 6 O, Hf shares a face with 1 V, edges with 3 V, and corners with 3 V and 6 Mo. Through its 6 O, V1 shares a face with 1 Hf, edges with 3 Mo, and corners with 3 Hf and 6 V (V–O–V 134 to 135°). Through its 6 O, V2 shares a face with 1 Mo, edges with 3 Hf, and corners with 6 V (V–O–V 134 to 135°) and 3 Mo. Through its 6 O, Mo shares a face with 1 V, edges with 3 V, and corners with 6 Hf and 3 V.", "The lowest calculated mixture of competing phases rests on the fitted energy of Mo, with which that metal's compounds are usually off by 0.1 eV for each of its atoms, and seldom by over 0.3. Alloys and other metal-rich compounds of Mo are left out in r²SCAN+U, and one of them might lower the mixture.", "Occupations of the d shells' natural orbitals, out of 1 for each spin, with U = 2.7 eV on Mo and 1 eV on V: V2, majority 0.98 × 2, 0.24 × 2, 0.20 and minority 0.20 × 2, 0.10, 0.08 × 2; V1, majority 0.93 × 2, 0.92, 0.16 × 2 and minority 0.14 × 2, 0.06, 0.05 × 2; Mo, majority 0.98 × 2, 0.96, 0.29 × 2 and minority 0.25 × 2, 0.14, 0.11 × 2.", "The electrons with a U may settle in several states, and this is the lowest that a search found in this cell."]}, "run_times": {"relaxation_and_ground_state": ["The learned potential PET-OMat, first guess at the structure, which DFT may not use (10 atoms): 8 s on 4 vCPUs (AMD EPYC).", "Our DFT code, r²SCAN+U single point, 9 runs: from 11 s (20 atoms, 32 k-points, spin-polarised, light settings) to 64 s (10 atoms, 100 k-points, spin-polarised) on 4 vCPUs (Intel Xeon), summing to 5.7 min.", "Our DFT code, r²SCAN+U single point, 15 runs (spin-polarised): from 11 s (10 atoms, 144 k-points, light settings) to 51 s (20 atoms, 196 k-points) on 16 vCPUs, summing to 6.3 min.", "Our DFT code, r²SCAN+U search for the lowest filling of the orbitals, 2 runs (spin-polarised, light settings): 24 s (20 atoms, 16 k-points) and 1.9 min (10 atoms, 3×3×3 k-mesh) on 4 vCPUs (Intel Xeon).", "Our DFT code, r²SCAN+U relaxation, 5 runs (spin-polarised): from 31 s (10 atoms, 7×7×7 k-mesh, 2 steps) to 78 s (20 atoms, 90 k-points, 10 steps) on 16 vCPUs (AMD EPYC), summing to 4.5 min.", "Our DFT code, r²SCAN+U single point with band energies, 3 runs (20 atoms, spin-polarised): from 10 s (50 k-points, bands at 12 k-points) to 32 s (196 k-points, bands at 99 k-points) on 16 vCPUs (AMD EPYC), summing to 71 s.", "Our DFT code, r²SCAN+U+SOC single point with band energies (20 atoms, 50 k-points, bands at 12 k-points): 24 s on 16 vCPUs (AMD EPYC).", "Together these used 3.8 vCPU-hours."]}}